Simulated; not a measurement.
{"formula": "Pb4FeSb6S14", "space_group": "Pbam", "property": "the elastic constants, and the bulk, shear and Young's moduli", "method": {"name": "small strains, starting from the crystal as relaxed in PBEsol", "program": "our DFT code", "run_in": "PBEsol", "as_run": ["Our DFT code strained the relaxed crystal, in PBEsol."], "in_general": "The cell is strained slightly along each independent direction, its atoms are relaxed, and the elastic constants are read from the stresses, in the ground state's own method and magnetic order. The moduli are Hill's means for a dense polycrystal at 0 K. They say how a perfect crystal gives at first, and nothing of when it yields or breaks. Our DFT code, VASP or ABINIT gives the forces and stresses, and our own scripts fit the constants to them. Outside our DFT code they also relax the atoms, and they correct VASP's stress for its cutoff."}, "notes": ["Our DFT code strained the relaxed crystal, in PBEsol."], "caution": "Some of these results are doubtful; see the notes after them.", "structure": {"cell": {"a": 15.45, "b": 18.995, "c": 3.844}, "sites": [["Pb", "4g", 0.0762, 0.2587, 0], ["Pb", "4g", 0.173, 0.8634, 0], ["Fe", "2a", 0, 0, 0], ["Sb", "4h", 0.1067, 0.4503, 0.5], ["Sb", "4h", 0.132, 0.6588, 0.5], ["Sb", "4h", 0.1825, 0.0707, 0.5], ["S", "4g", 0.0011, 0.3979, 0], ["S", "4g", 0.0739, 0.0999, 0], ["S", "4g", 0.2229, 0.4942, 0], ["S", "4g", 0.2264, 0.7049, 0], ["S", "4h", 0.0533, 0.7724, 0.5], ["S", "4h", 0.0814, 0.9669, 0.5], ["S", "4h", 0.1891, 0.3391, 0.5]], "relaxed_in": "PBEsol", "starting_structure": "a measured one from the Crystallography Open Database"}, "values": {"bulk_modulus_in_GPa": null, "shear_modulus_in_GPa": null, "Young's_modulus_in_GPa": null}, "notes_on_the_results": {"notes": ["Stiffness: a strain of about 1% moves atoms by up to 0.19 Å, too far for the stresses to be taken as linear in it, so there are no reliable elastic constants. The crystal is very soft along that motion, or unstable. Atoms of the site Sb1 move furthest, one of them roughly along c, under the strain ε₄ = −1.5%, ε₅ = −1.5% (x along a and y in the plane of a and b).", "A linear fit to the stresses all the same gives, in GPa, C₁₁ = 70.9, C₁₂ = 25.1, C₁₃ = 35.2, C₂₂ = 53.5, C₂₃ = 23.1, C₃₃ = 102, C₄₄ = 16.5, C₅₅ = 21.1, C₆₆ = 23.9 (atoms relaxed under strains of about 1%, x along a and y in the plane of a and b). Hill's mean of those gives a bulk modulus of 41.9 GPa and a shear modulus of 21.3 GPa. These numbers may be far off, and don't count as results."]}, "run_times": {"this_calculation": ["Our DFT code, PBEsol relaxation in a fixed cell for the elastic constants, 8 runs (50 atoms, 108 k-points): from 5.3 min (7 steps) to 29 min (11 steps) on 16 vCPUs, summing to 2.0 h."]}}